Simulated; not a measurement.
{"formula": "Sr2(HF)2(HF2)2(PF6)F", "space_group": "P4_122", "property": "band gap under pressure", "method": {"name": "r²SCAN, from cells of slightly less and more volume with the shape and atoms relaxed, at 0 K", "program": "dft", "known_error": "In our tests of r²SCAN on nine mostly stiff crystals without moments, the gap's dE/d ln V was on average 1.0 eV from the measured one and its dE/dP 7 meV per GPa, though a soft crystal's error per GPa can be many times that."}, "notes": ["The remaining notes are on the crystal's structure and ground state.", "The gap of a halide in r²SCAN is typically 25 to 35% too narrow, by our tests."], "values": {"gap_slope_with_pressure_meV_per_GPa": 94.9, "gap_slope_with_log_volume_eV": -3.38, "least_direct_gap_slope_with_log_volume_eV": -3.38, "hydrostatic_bulk_modulus_GPa": 35.6}, "structure": {"cell": {"a": 7.371, "c": 17.915}, "sites": [["Sr", "8d", 0.2574, 0.2613, 0.041], ["P", "4a", 0, 0.7711, 0], ["H", "8d", 0.1115, 0.3613, 0.8734], ["H", "8d", 0.3848, 0.4662, 0.1933], ["F", "4b", 0.5, 0.487, 0], ["F", "8d", 0.0508, 0.2276, 0.5878], ["F", "8d", 0.0635, 0.2894, 0.9274], ["F", "8d", 0.0722, 0.1508, 0.2645], ["F", "8d", 0.1508, 0.3826, 0.4849], ["F", "8d", 0.1602, 0.4313, 0.8223], ["F", "8d", 0.2937, 0.4435, 0.1543]], "relaxed_in": "r²SCAN", "starting_structure": "a measured one from the Crystallography Open Database"}, "ground_state": {"method": "r²SCAN", "program": "dft", "energy_above_hull_meV_per_atom": 0, "band_gap_eV": 8.55, "magnetic_order": "none"}, "notes_on_the_results": {"notes": ["With 2% less and more volume (steps of 0.02 in ln V), and the shape and atoms relaxed, the pressure changes by +0.75 and −0.68 GPa, which is a bulk modulus of 35.6 GPa. Each 1% of volume changes a by 0.38% and c by 0.24%.", "The r²SCAN gap changes by +66 meV when squeezed and by −69 meV when stretched, so dE/d ln V is −3.38 eV and dE/dP is 94.9 meV per GPa.", "The gap stays direct, so the least direct gap has nearly the same slope."]}, "run_times": {"this_property": ["r²SCAN relaxation in a fixed cell, 5 runs (80 atoms, 75 k-points): from 99 s (2 steps) to 3.8 min (6 steps) on 16 vCPUs (Intel Xeon), summing to 13 min.", "r²SCAN single point with band energies, 3 runs (80 atoms, bands at 20 k-points): from 46 s (16 k-points) to 72 s (18 k-points) on 16 vCPUs (Intel Xeon), summing to 2.8 min.", "Together these used 4.1 vCPU-hours."]}}